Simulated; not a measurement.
{"formula": "VOSe", "space_group": "P3m1", "property": "magnetic ground state among collinear orders", "method": {"name": "r²SCAN+rVV10", "program": "dft", "known_error": "On oxides and halides that come out as metals without a U in our tests, it told rightly whether a magnet has a net moment or is an antiferromagnet in 25 of 44, and gave moments to 32 of 38 that have no magnetic order. Its competing phases and elements may have used one too. Put on one zero, their energies agreed within 0.13 meV per atom in nine of ten, but about one magnetic run in fifty ended in another state."}, "notes": ["The moments are spins alone, and a site's is that within a sphere whose radius is about 0.4 of its atom's shortest bond.", "The polarisation is averaged over about 0.1 eV.", "Moments that are too large can reverse the polarisation's sign, as they do in iron.", "In our tests, without rVV10, r²SCAN made most magnetic metals' net moments too large, a few by over half. A weak moment can be several times too large, and even a large one may not be real.", "Without a U, r²SCAN+rVV10 can turn an insulating oxide or halide with moments into a metal."], "caution": "Some of these results are doubtful; see the notes after them.", "structure": {"cell": {"a": 3.14, "c": 5.467}, "sites": [["V", "1a", 0, 0, 0], ["O", "1b", "1/3", "2/3", 0.1269], ["Se", "1c", "2/3", "1/3", 0.6755]], "relaxed_in": "r²SCAN+rVV10", "starting_structure": "a calculated one from the Alexandria database"}, "values": {"magnetic_order": "ferromagnetic", "kind_of_order_is_decided_in_this_method": true, "net_moment_μB_per_formula_unit": 1.17, "magnetisation_T": 0.29, "site_moments_μB": {"V": 1.12, "O": -0.03, "Se": -0.2}, "spin_polarisation_at_fermi_level_percent": 82, "list_of_orders": [{"order": "parallel spins", "energy_meV_per_magnetic_atom": 0}, {"order": "spins opposed in none of the V–V pairs at 3.14 Å and all at 5.47 Å", "energy_meV_per_magnetic_atom": 4.8}, {"order": "spins opposed in 1/3 of the V–V pairs at 3.14 Å and none at 5.47 Å", "energy_meV_per_magnetic_atom": 54}, {"order": "spins opposed in 1/3 of the V–V pairs at 3.14 Å and all at 5.47 Å", "energy_meV_per_magnetic_atom": 54}]}, "ground_state": {"method": "r²SCAN+rVV10", "program": "dft", "energy_above_hull_meV_per_atom": 184}, "notes_on_the_results": {"notes": ["By their coarse meshes of k-points, the list's energies can be several meV off.", "This is the lowest state found from 13 collinear starts. The list's distances and energies, per V, are from rougher runs with fewer k-points, on the structure relaxed from parallel spins. With the two compared states relaxed and with the full k-points, the best other state lies 5.5 meV per V higher. The list leaves out further states, from +80 up."]}}